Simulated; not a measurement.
{"series": "Bi₂Se₃ on one layer, antiparallel, on a common lattice", "what_changes": "the lower layer", "about": "These values are gathered from the members' own records, and the series may have further members that aren't given here. A pair of members is compared in the methods that have both. The methods disagree on it if two put it in opposite orders, each by more than any stated margin, and it's otherwise too close to tell if one is within that margin. Signs are counted likewise. A percentage is null where the mean size is within the margin. Agreement between methods doesn't show that they're right.", "quantities": [{"quantity": "the size of the change in the potential's step between the two hollow stackings, in mV", "methods_and_checks": ["Plane-wave PAW DFT in VASP, for free-standing layers with static nuclei, each in its method's own structure. Any values in HSE06 or the RPA are instead single points on the r²SCAN+rVV10 structures. Each layer's type of structure is assumed, and it may never have been made in that form. r²SCAN+rVV10's steps are 10% off measured ones in bilayers and 20% in thicker stacks, for BN and dichalcogenides. It puts MoS₂'s above those of WS₂, MoSe₂ and WSe₂, where the one study of all four puts it lowest. Barriers, binding energies and gaps weren't checked against measurements, and the one wall's width that was is 51% too large. "], "members": [{"member": "Bi₂Se₃", "note": "Its HSE06 values are at 380 eV and 9×9 k-points, which is finer than in most cases.", "r²SCAN+rVV10": 24.4, "LDA": 68.1, "HSE06-D3(BJ)": 19.7}, {"member": "InSe", "note": "Its HSE06 values are at 380 eV and 9×9 k-points, which is finer than in most cases.", "r²SCAN+rVV10": 17.7, "HSE06-D3(BJ)": 13.9}]}, {"quantity": "the barrier to sliding out of the lower hollow, in meV per cell"}, {"quantity": "the binding energy, in meV/Å²"}, {"quantity": "the spacing in the lower hollow, in Å", "methods_and_checks": ["Plane-wave PAW DFT in VASP, for free-standing layers with static nuclei, each in its method's own structure. Any values in HSE06 or the RPA are instead single points on the r²SCAN+rVV10 structures. Each layer's type of structure is assumed, and it may never have been made in that form. r²SCAN+rVV10's steps are 10% off measured ones in bilayers and 20% in thicker stacks, for BN and dichalcogenides. It puts MoS₂'s above those of WS₂, MoSe₂ and WSe₂, where the one study of all four puts it lowest. Barriers, binding energies and gaps weren't checked against measurements, and the one wall's width that was is 51% too large. "], "members": [{"member": "Bi₂Se₃", "note": "Its HSE06 values are at 380 eV and 9×9 k-points, which is finer than in most cases.", "r²SCAN+rVV10": 2.883, "LDA": 2.54}, {"member": "InSe", "note": "Its HSE06 values are at 380 eV and 9×9 k-points, which is finer than in most cases.", "r²SCAN+rVV10": 2.964, "LDA": 2.6}], "agreement": {"margin": 0.005, "all methods": {"on_each_member's_sign": {"agree": 2, "disagree": 0}, "on_each_pair's_order": {"agree": 1, "disagree": 0}}, "LDA against r²SCAN+rVV10": {"on_each_member's_sign": {"agree": 2, "disagree": 0}, "on_each_pair's_order": {"agree": 1, "disagree": 0}, "mean_difference": -0.353, "mean_absolute_difference_as_percent_of_the_mean_size": 12.1, "mean_absolute_difference_in_changes_between_members_as_percent_of_their_mean_size": 25.9}}}, {"quantity": "the gap in the hollow that is lower in r²SCAN+rVV10, in eV", "methods_and_checks": ["Plane-wave PAW DFT in VASP, for free-standing layers with static nuclei, each in its method's own structure. Any values in HSE06 or the RPA are instead single points on the r²SCAN+rVV10 structures. Each layer's type of structure is assumed, and it may never have been made in that form. r²SCAN+rVV10's steps are 10% off measured ones in bilayers and 20% in thicker stacks, for BN and dichalcogenides. It puts MoS₂'s above those of WS₂, MoSe₂ and WSe₂, where the one study of all four puts it lowest. Barriers, binding energies and gaps weren't checked against measurements, and the one wall's width that was is 51% too large. "], "members": [{"member": "Bi₂Se₃", "note": "Its HSE06 values are at 380 eV and 9×9 k-points, which is finer than in most cases.", "r²SCAN+rVV10": 0.882, "LDA": 0.425, "HSE06": 1.094}, {"member": "InSe", "note": "Its HSE06 values are at 380 eV and 9×9 k-points, which is finer than in most cases.", "r²SCAN+rVV10": 1.029, "LDA": 0.582, "HSE06": 1.262}], "agreement": {"margin": 0.02, "all methods": {"on_each_member's_sign": {"agree": 2, "disagree": 0}, "on_each_pair's_order": {"agree": 1, "disagree": 0}}, "LDA against r²SCAN+rVV10": {"on_each_member's_sign": {"agree": 2, "disagree": 0}, "on_each_pair's_order": {"agree": 1, "disagree": 0}, "mean_difference": -0.452, "mean_absolute_difference_as_percent_of_the_mean_size": 47.3, "mean_absolute_difference_in_changes_between_members_as_percent_of_their_mean_size": 6.8}, "HSE06 against r²SCAN+rVV10": {"on_each_member's_sign": {"agree": 2, "disagree": 0}, "on_each_pair's_order": {"agree": 1, "disagree": 0}, "mean_difference": 0.223, "mean_absolute_difference_as_percent_of_the_mean_size": 23.3, "mean_absolute_difference_in_changes_between_members_as_percent_of_their_mean_size": 14.3}}}]}